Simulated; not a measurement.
{"fragment": "CO", "formula": "CO", "covered_by": "Cl*, 4 in the cell, or 2.5 a nm²", "face": "MnP-type RhSi(011)", "about": "Part of a network of reactions for the thermal atomic layer deposition of RhSi on itself. The slab was cut from the crystal at rev-vdW-DF2's lattice (a = 5.570, b = 3.107, c = 6.393 Å), and is 7.0 Å thick, with its lowest 50% of atoms held and Si outermost. In rev-vdW-DF2 it had the lowest surface energy of 38 endings of 9 low-index faces that aren't polar, each in its smallest cell, at chemical potentials midway between those of the film's equilibria with its two neighbouring solids. In rev-vdW-DF2's tests of this slab with Cl, CO and an adatom, a finer k-mesh than the energies' moved an energy of adsorption by up to 0.02 eV (1.2%), and more held layers by 0.05 eV (3.8%), where the percentages are of those energies' mean size. The film is taken to be this form of the crystal, though it may grow in another, or be amorphous.", "method": "Plane-wave PAW DFT in our DFT code. rev-vdW-DF2 made the structures and vibrations, from starts that learned potentials proposed, and r²SCAN+rVV10, optB88-vdW and RPBE are single points on those structures. optB88-vdW is close kin to rev-vdW-DF2, so their agreement shows little. RPBE has no dispersion, so it binds large fragments too weakly, to the slab and to each other. A star marks what is adsorbed. Energies are electronic, with no zero-point energy unless they say so. PET-MAD ran with D3 dispersion. The slab is Rh48Si48, with its lowest 48 atoms held, in a cell of 1.58 nm² by 22.5 Å, with a dipole correction. Its k-mesh is 2×2 shifted for structures and 2×2 shifted for energies, which are extrapolated from a Gaussian smearing of 0.2 eV. Each energy had a search for lower electronic states. rev-vdW-DF2's also tested for a magnet, and the other methods have spin only where it found one. In a bond or a structure the slab's atoms are marked (s) and the layer's (l), and z is from the slab's highest atom under the layer alone. Atoms count as bonded within 1.22 times the sum of their covalent radii plus 0.1 Å, and hollows of different stacking aren't told apart. Wavenumbers are with the slab held still, so by the reduced mass the stretch of a bond to one of its atoms is too low, by up to about half where that atom is much the lighter. The layer is held still too, so the stretch of a heavy atom's bond to one of its light atoms can be several times too low. The layer's copies are spectators, and whatever the equation names is added to them. Every structure has that same count, which stay whole on the slab but are arranged anew, and its energy is taken against the layer alone, as its own search arranged it, which needn't be the lowest way. What is added can squeeze the spectators into the rest of a small cell, which can cost more than on a wide face at this coverage. Only a metal atom that is added, bare or in a complex, may bond to spectators, and not if one of its ligands is their like. Any other bond to one counts as another species, and so as another step. Whether such a layer would form, or last at a process's temperature, isn't tested here.", "the_layer_alone_in_rev-vdW-DF2": {"copies_by_their_bonds": {"Cl to 1 Si": 4}}, "known_errors": ["Against 9 binding energies of H, O and small molecules on Ru, Rh and Ir, derived from measurements, the mean absolute error was 0.33 eV (29% of the mean size) in rev-vdW-DF2, 0.49 (43%) in r²SCAN+rVV10, 0.33 (29%) in optB88-vdW and 0.29 (25%) in RPBE. In rev-vdW-DF2, all of them were too strong. RPBE's error is mostly that of NH₃ and two alkanes, which it binds too weakly or not at all. In rev-vdW-DF2, 7 differences between them of over 0.2 eV (0.61 on average) were 25% off, and 100% had the right sign. So rev-vdW-DF2 missed our pass mark (0.2 eV and 25%, with differences under 50% off and 85% right in sign). Trends between faces are barely tested. No measured case had a halogen, a precursor or a large ligand, or was on Mo or a compound.", "That check is of clean faces. Among spectators only two values were checked, water's binding among O on Ru and CO's barrier to burning among O on Rh (with 0.44 of a layer, against the measured 0.5), and the mean absolute error was 0.18 eV (20% of the mean size) in rev-vdW-DF2, 0.33 (37%) in r²SCAN+rVV10, 0.18 (21%) in optB88-vdW and 0.27 (30%) in RPBE. These are too few for a pass.", "A lower arrangement may exist. A fragment that is no step's reactant has seldom had such a start.", "Of 161 random states and tops on covered faces, a search twice as long from another seed found one lower by over 0.1 eV for 29 (18%), by 1.12 eV at most, and only a higher one for 25. It found one for 1 of the 2 that had none.", "In 14 random cases with no spin in the narrower cells, VASP's r²SCAN+rVV10 gave the saddles' heights over their two ends within 0.008 eV of this program's on average (1.0% of their mean size), and 0.04 eV at worst."], "search": "The learned potential PET-MAD relaxed 64 starts, and then 32 changes to the lowest. Another learned potential relaxed the lowest again. DFT relaxed 5 of the proposed structures.", "reaction": "CO(g) → CO*", "its_energy_eV": {"covered": {"rev-vdW-DF2": -1.37, "r²SCAN+rVV10": -1.46, "optB88-vdW": -1.3, "RPBE": -0.84, "range": "0.62 eV, 50% of their mean size (0.16 eV without RPBE)", "signs": "agree"}, "clean": {"rev-vdW-DF2": -1.28, "r²SCAN+rVV10": -1.32, "optB88-vdW": -1.23, "RPBE": -0.81}}, "rise_from_the_clean_face_eV": {"rev-vdW-DF2": -0.09, "r²SCAN+rVV10": -0.14, "optB88-vdW": -0.06, "RPBE": -0.03, "range": "0.11 eV, of values near zero (0.08 eV without RPBE)", "signs": "too near zero to tell"}, "in_rev-vdW-DF2": {"bonded": "C to 2 Rh", "bonded_on_the_clean_face": "C to 2 Rh", "bonds_to_the_slab_Å": {"C1–Rh(s)": [2.0, 2.14]}, "own_bonds_Å": {"C1–O2": 1.17}, "bader_charge_e": -0.19, "bader_charges_e": {"C1": 0.87, "O2": -1.07}, "work_function_eV": {"the_layer_alone": 5.63, "with_it": 5.69}, "wavenumbers_cm-1": "68 165 295 349 408 1884", "to_the_nearest_spectators_Å": ["O2–Cl(l) 3.70", "O2–Cl(l) 4.19", "O2–Cl(l) 6.40"], "structure_Å": "C1 0.00 0.00 0.76; O2 -0.03 0.06 1.92; Rh(s) 1.04 -0.48 -0.88; Rh(s) -1.52 0.52 -0.67; Cl(l) 3.65 -0.25 2.07; Cl(l) -4.20 0.44 2.08; Cl(l) -0.30 6.46 2.07"}, "run_times": ["a search for a fragment's layers with the learned potential PET-MAD (116 atoms): 2,883 s on 16 vCPUs (AMD EPYC).", "anneals by molecular dynamics, and relaxations with a learned potential, and not DFT (100 atoms): 84 s on one shared H100.", "relaxations with a learned potential, and not DFT, 2 runs (100 to 102 atoms): 1 to 2 s each on one shared H100.", "rev-vdW-DF2 relaxation of a slab in our DFT code, 10 runs (100 to 102 atoms): 69 to 245 s each on 16 vCPUs (AMD EPYC, Intel Xeon).", "rev-vdW-DF2 single point on a slab in our DFT code, with a search for lower electronic states, 4 runs (100 to 102 atoms): 106 to 1,297 s each on 16 vCPUs (AMD EPYC, Intel Xeon).", "a search for a fragment's poses with the learned potential PET-MAD (98 atoms): 156 s on 16 vCPUs (AMD EPYC).", "a search for a fragment's poses among spectators with the learned potential PET-MAD (102 atoms): 240 s on 16 vCPUs (Intel Xeon).", "r²SCAN+rVV10 single point on a slab in our DFT code, with a search for lower electronic states, 2 runs (100 to 102 atoms): 151 to 809 s each on 16 vCPUs (AMD EPYC, Intel Xeon).", "optB88-vdW single point on a slab in our DFT code, with a search for lower electronic states, 2 runs (100 to 102 atoms): 46 to 119 s each on 16 vCPUs (AMD EPYC, Intel Xeon).", "RPBE single point on a slab in our DFT code, with a search for lower electronic states, 2 runs (100 to 102 atoms): 31 to 57 s each on 16 vCPUs (AMD EPYC, Intel Xeon).", "rev-vdW-DF2 force constants of an adsorbate by finite differences in our DFT code (102 atoms): 434 s on 16 vCPUs (Intel Xeon)."]}